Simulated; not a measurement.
{"series": "Selective deposition: each precursor on amorphous Si₃N₄ with 4.3 F and 4.3 NH per nm²", "what_changes": "the precursor", "about": "These values are gathered from the members' own records, and the series may have further members that aren't given here. A pair of members is compared in the methods that have both. The methods disagree on it if two put it in opposite orders, each by more than any stated margin, and it's otherwise too close to tell if one is within that margin. Signs are counted likewise. A percentage is null where the mean size is within the margin. Agreement between methods doesn't show that they're right.", "quantities": [{"quantity": "the whole molecule's adsorption energy, in eV", "methods_and_checks": ["Plane-wave PAW DFT on slabs in the DFT code. Learned potentials proposed the structures, r²SCAN+rVV10 converged them, and any other method is a single point on those. Energies have no zero-point terms. The fastest of the searched reactions is taken for each member, by transition-state theory at 250 °C and 10 Pa, so its sort can change along the series. No rate can exceed the gas's collisions with a site. A star marks what is bound to the surface, and an amorphous face is one small patch, whose sites may not be typical. A product can fall back until its by-product leaves, or until a further step uses it up, which is assumed to take a second. An H atom that splits off an arriving molecule on a metal is assumed not to return. This method's transition states missed our check against measurements: r²SCAN+rVV10 put 18 of 19, mostly of small molecules on silicon and metals, lower against the gas than experiments do, and was off by 0.38 eV on average (76% of their mean size, or 3.7 decades in a rate at 250 °C), and rev-vdW-DF2 by 0.30 eV (59%). A second check judged r²SCAN+rVV10's mean errors by pass marks that we fixed beforehand. Its measurements are mostly of small molecules, and its desorptions mostly of weakly bound ones, near 200 K. The 55 free-energy barriers to desorption from metals were 22% off, mostly too high, which passes, but is no better than guessing one value for all (rev-vdW-DF2 was 30% off, mostly too low, and misses). Without Au and Ag r²SCAN+rVV10's error is 32%, which would miss. The 31 on bare oxides and graphite were 18% off, which passes (rev-vdW-DF2 was 29% off, and misses). The 20 prefactors of desorption were 1.5 decades off, mostly too high, which only just passes, but is no better than guessing one value for all. The 16 free-energy barriers to a first reaction on metals were 26% off, mostly too low, which misses (rev-vdW-DF2 was 26% off, mostly too low, and misses). The 14 free-energy barriers to a layer's decomposition on metals were 51% off, mostly too high, which misses, and is no better than guessing one value for all (rev-vdW-DF2 was 50% off, and misses). The worst was four times too high, in a perfect layer that left its fragments no free site, and 3 more layers gave no value. The 10 chances that a precursor reacts at a collision were 4.2 decades off, too high in 8, which misses, and is no better than guessing one value for all (rev-vdW-DF2 was 4.0 decades off, too high in 8, and misses). About half of those references are our estimates from the dose that saturates a face, whereas the calculation is for its best site. The 12 chances that H₂ or CH₄ reacts at a collision with a metal were 1.6 decades off, too high in 12, which passes (rev-vdW-DF2 was 1.0 decades off, too high in 10, and passes). The 43 full layers' densities were 27% off, which misses. On metals the outcome was right for 42 of 43 molecules that react on heating, and 18 of 27 that leave whole, which misses. Another 5 of its slowest cases hadn't ended. No rate was checked for a precursor of Mo, Ru or Hf, on a native oxide, or for any precursor on a layer. These are calculated steps on ideal slabs, and no forecast of whether or where a film grows, even where the methods agree. A rule that we built on such steps called 22 of 50 published cases of selective deposition rightly (44%), where always saying “no selectivity” gets 25."], "members": [{"member": "Hf(MeCp)₂Me(OMe) [methoxo(methyl)bis(methylcyclopentadienyl)hafnium]", "r²SCAN+rVV10": -1.03, "rev-vdW-DF2": -0.91, "optB88-vdW": -1.21, "HSE06-D3(BJ)": -1.18, "ωB97M-V": -1.15}, {"member": "Hf(NEtMe)₄ [tetrakis(ethylmethylamido)hafnium]", "note": "The bound molecule comes within 2.3 Å of its periodic image, so its energy includes that contact.", "r²SCAN+rVV10": -1.31, "rev-vdW-DF2": -1.11, "optB88-vdW": -1.53, "HSE06-D3(BJ)": -1.48, "ωB97M-V": -1.51}, {"member": "Hf(NMe₂)₄ [tetrakis(dimethylamido)hafnium]", "r²SCAN+rVV10": -1.39, "rev-vdW-DF2": -1.18, "optB88-vdW": -1.49, "HSE06-D3(BJ)": -1.5, "ωB97M-V": -1.54}, {"member": "Hf(OtBu)₄ [tetrakis(tert-butoxo)hafnium]", "note": "The bound molecule comes within 2.3 Å of its periodic image, so its energy includes that contact.", "r²SCAN+rVV10": -1.26, "rev-vdW-DF2": -1.09, "optB88-vdW": -1.61, "HSE06-D3(BJ)": -1.38, "ωB97M-V": -1.41}, {"member": "HfCl₄ [hafnium tetrachloride]", "r²SCAN+rVV10": -0.98, "rev-vdW-DF2": -0.8, "optB88-vdW": -0.99, "HSE06-D3(BJ)": -1.17, "ωB97M-V": -1.08}, {"member": "Mo(CO)₆ [hexacarbonylmolybdenum]", "r²SCAN+rVV10": -0.6, "rev-vdW-DF2": -0.49, "optB88-vdW": -0.72, "HSE06-D3(BJ)": -0.7, "ωB97M-V": -0.65}, {"member": "MoCl₅ [molybdenum pentachloride]", "r²SCAN+rVV10": -0.99, "rev-vdW-DF2": -0.82, "optB88-vdW": -1.02, "HSE06-D3(BJ)": -1.16}, {"member": "MoF₆ [molybdenum hexafluoride]", "r²SCAN+rVV10": -0.63, "rev-vdW-DF2": -0.32, "optB88-vdW": -0.48, "HSE06-D3(BJ)": -0.4}, {"member": "Ru(EtCp)₂ [bis(ethylcyclopentadienyl)ruthenium]", "note": "The bound molecule comes within 2.4 Å of its periodic image, so its energy includes that contact.", "r²SCAN+rVV10": -0.87, "rev-vdW-DF2": -0.76, "optB88-vdW": -1.07, "HSE06-D3(BJ)": -1.0, "ωB97M-V": -0.98}, {"member": "Ru(PhEt)(Et-chd) [(1-ethyl-1,4-cyclohexadiene)(ethylbenzene)ruthenium]", "note": "The bound molecule comes within 2.3 Å of its periodic image, so its energy includes that contact. ", "r²SCAN+rVV10": -0.96, "rev-vdW-DF2": -0.84, "optB88-vdW": -1.22, "HSE06-D3(BJ)": -1.11, "ωB97M-V": -1.11}, {"member": "Ru(dmbd)(CO)₃ [tricarbonyl(2,3-dimethylbutadiene)ruthenium]", "r²SCAN+rVV10": -0.8, "rev-vdW-DF2": -0.69, "optB88-vdW": -0.96, "HSE06-D3(BJ)": -0.9, "ωB97M-V": -0.88}, {"member": "Ru(tmm)(CO)₃ [tricarbonyl(trimethylenemethane)ruthenium]", "r²SCAN+rVV10": -0.68, "rev-vdW-DF2": -0.59, "optB88-vdW": -0.82, "HSE06-D3(BJ)": -0.77, "ωB97M-V": -0.73}, {"member": "RuCp₂ [bis(cyclopentadienyl)ruthenium]", "r²SCAN+rVV10": -0.67, "rev-vdW-DF2": -0.59, "optB88-vdW": -0.78, "HSE06-D3(BJ)": -0.78, "ωB97M-V": -0.75}]}, {"quantity": "the energy of the fastest reaction's top, from the reactants, in eV", "methods_and_checks": ["Plane-wave PAW DFT on slabs in the DFT code. Learned potentials proposed the structures, r²SCAN+rVV10 converged them, and any other method is a single point on those. Energies have no zero-point terms. The fastest of the searched reactions is taken for each member, by transition-state theory at 250 °C and 10 Pa, so its sort can change along the series. No rate can exceed the gas's collisions with a site. A star marks what is bound to the surface, and an amorphous face is one small patch, whose sites may not be typical. A product can fall back until its by-product leaves, or until a further step uses it up, which is assumed to take a second. An H atom that splits off an arriving molecule on a metal is assumed not to return. This method's transition states missed our check against measurements: r²SCAN+rVV10 put 18 of 19, mostly of small molecules on silicon and metals, lower against the gas than experiments do, and was off by 0.38 eV on average (76% of their mean size, or 3.7 decades in a rate at 250 °C), and rev-vdW-DF2 by 0.30 eV (59%). A second check judged r²SCAN+rVV10's mean errors by pass marks that we fixed beforehand. Its measurements are mostly of small molecules, and its desorptions mostly of weakly bound ones, near 200 K. The 55 free-energy barriers to desorption from metals were 22% off, mostly too high, which passes, but is no better than guessing one value for all (rev-vdW-DF2 was 30% off, mostly too low, and misses). Without Au and Ag r²SCAN+rVV10's error is 32%, which would miss. The 31 on bare oxides and graphite were 18% off, which passes (rev-vdW-DF2 was 29% off, and misses). The 20 prefactors of desorption were 1.5 decades off, mostly too high, which only just passes, but is no better than guessing one value for all. The 16 free-energy barriers to a first reaction on metals were 26% off, mostly too low, which misses (rev-vdW-DF2 was 26% off, mostly too low, and misses). The 14 free-energy barriers to a layer's decomposition on metals were 51% off, mostly too high, which misses, and is no better than guessing one value for all (rev-vdW-DF2 was 50% off, and misses). The worst was four times too high, in a perfect layer that left its fragments no free site, and 3 more layers gave no value. The 10 chances that a precursor reacts at a collision were 4.2 decades off, too high in 8, which misses, and is no better than guessing one value for all (rev-vdW-DF2 was 4.0 decades off, too high in 8, and misses). About half of those references are our estimates from the dose that saturates a face, whereas the calculation is for its best site. The 12 chances that H₂ or CH₄ reacts at a collision with a metal were 1.6 decades off, too high in 12, which passes (rev-vdW-DF2 was 1.0 decades off, too high in 10, and passes). The 43 full layers' densities were 27% off, which misses. On metals the outcome was right for 42 of 43 molecules that react on heating, and 18 of 27 that leave whole, which misses. Another 5 of its slowest cases hadn't ended. No rate was checked for a precursor of Mo, Ru or Hf, on a native oxide, or for any precursor on a layer. These are calculated steps on ideal slabs, and no forecast of whether or where a film grows, even where the methods agree. A rule that we built on such steps called 22 of 50 published cases of selective deposition rightly (44%), where always saying “no selectivity” gets 25."], "members": [{"member": "Hf(MeCp)₂Me(OMe) [methoxo(methyl)bis(methylcyclopentadienyl)hafnium]", "note": "N–H* + Hf(MeCp)₂Me(OMe) → N–Hf(MeCp)₂Me* + MeOH.", "r²SCAN+rVV10": 0.19, "rev-vdW-DF2": 0.3, "optB88-vdW": -0.01, "HSE06-D3(BJ)": 0.01, "ωB97M-V": 0.08}, {"member": "Hf(NEtMe)₄ [tetrakis(ethylmethylamido)hafnium]", "note": "N–H* + Hf(NEtMe)₄ → N–Hf(NEtMe)₃* + HNEtMe. The bound molecule comes within 2.3 Å of its periodic image, so its energy includes that contact.", "r²SCAN+rVV10": -0.63, "rev-vdW-DF2": -0.49, "optB88-vdW": -0.89, "HSE06-D3(BJ)": -0.74, "ωB97M-V": -0.66}, {"member": "Hf(NMe₂)₄ [tetrakis(dimethylamido)hafnium]", "note": "N–H* + Hf(NMe₂)₄ → N–Hf(NMe₂)₃* + HNMe₂. ", "r²SCAN+rVV10": -0.85, "rev-vdW-DF2": -0.64, "optB88-vdW": -0.89, "HSE06-D3(BJ)": -0.92, "ωB97M-V": -0.86}, {"member": "Hf(OtBu)₄ [tetrakis(tert-butoxo)hafnium]", "note": "N–H* + Hf(OtBu)₄ → N–Hf(OtBu)₃* + tBuOH. The bound molecule comes within 2.3 Å of its periodic image, so its energy includes that contact.", "r²SCAN+rVV10": -0.58, "rev-vdW-DF2": -0.34, "optB88-vdW": -0.89, "HSE06-D3(BJ)": -0.65, "ωB97M-V": -0.7}, {"member": "HfCl₄ [hafnium tetrachloride]", "note": "N–H* + HfCl₄ → N–HfCl₃* + HCl.", "r²SCAN+rVV10": 0.24, "rev-vdW-DF2": 0.32, "optB88-vdW": 0.16, "HSE06-D3(BJ)": 0.02, "ωB97M-V": 0.27}, {"member": "Mo(CO)₆ [hexacarbonylmolybdenum]", "note": "Mo(CO)₆ → Mo(CO)₅* + CO.", "r²SCAN+rVV10": 0.75, "rev-vdW-DF2": 0.89, "optB88-vdW": 0.62, "HSE06-D3(BJ)": 0.61, "ωB97M-V": 0.63}, {"member": "MoCl₅ [molybdenum pentachloride]", "note": "N–H* + MoCl₅ → N–MoCl₄* + HCl. Another reaction is quicker, but mostly turns back (MoCl₅ → MoCl₄* + Cl*, opening one of the face's Si–N bonds).", "r²SCAN+rVV10": -0.06, "rev-vdW-DF2": 0.05, "optB88-vdW": -0.12, "HSE06-D3(BJ)": -0.25}, {"member": "MoF₆ [molybdenum hexafluoride]", "note": "MoF₆ → MoF₅* + F*, opening one of the face's Si–N bonds. A path with no barrier was found. Its path starts from a shallow minimum 0.35 eV above the bound molecule in r²SCAN+rVV10, so a molecule that has settled needs at least that much. "}, {"member": "Ru(EtCp)₂ [bis(ethylcyclopentadienyl)ruthenium]", "note": "N–H* + Ru(EtCp)₂ → N–Ru(EtCp)* + EtCpH. In r²SCAN+rVV10 its products lie 0.73 eV above that top, which can matter more to its rate. The bound molecule comes within 2.4 Å of its periodic image, so its energy includes that contact.", "r²SCAN+rVV10": 1.68, "rev-vdW-DF2": 1.7, "optB88-vdW": 1.37, "HSE06-D3(BJ)": 1.71, "ωB97M-V": 1.92}, {"member": "Ru(PhEt)(Et-chd) [(1-ethyl-1,4-cyclohexadiene)(ethylbenzene)ruthenium]", "note": "Ru(PhEt)(Et-chd) → Ru(PhEt)* + Et-chd. Its top is the highest structure on the lowest way through all that DFT's search calculated, and may be no true saddle. A stretch of that way, between two like minima, has no located saddle, and a higher one may lie there. Another reaction is quicker, but mostly turns back (N–H* + Ru(PhEt)(Et-chd) → N–Ru(PhEt)(Et-chd·H)*). The bound molecule comes within 2.3 Å of its periodic image, so its energy includes that contact. ", "r²SCAN+rVV10": 1.09, "rev-vdW-DF2": 1.15, "optB88-vdW": 0.73, "HSE06-D3(BJ)": 0.93, "ωB97M-V": 0.98}, {"member": "Ru(dmbd)(CO)₃ [tricarbonyl(2,3-dimethylbutadiene)ruthenium]", "note": "Ru(dmbd)(CO)₃ → Ru(dmbd)(CO)₂* + CO. Its saddle is DFT's version of a proposed path's top, and wasn't joined to the reactants and the product, so a higher one may lie on the way. ", "r²SCAN+rVV10": 0.97, "rev-vdW-DF2": 1.08, "optB88-vdW": 0.75, "HSE06-D3(BJ)": 0.86, "ωB97M-V": 0.67}, {"member": "Ru(tmm)(CO)₃ [tricarbonyl(trimethylenemethane)ruthenium]", "note": "N–H* + Ru(tmm)(CO)₃ → N–Ru(CO)₃(tmm·H)*. Its saddle is very loose, or another motion's.", "r²SCAN+rVV10": 0.77, "rev-vdW-DF2": 0.81, "optB88-vdW": 0.57, "HSE06-D3(BJ)": 0.75, "ωB97M-V": 0.94}, {"member": "RuCp₂ [bis(cyclopentadienyl)ruthenium]", "note": "N–H* + RuCp₂ → N–Ru(C₅H₅)* + CpH. A stretch of its way has no located saddle, and a higher one may lie there. In r²SCAN+rVV10 its products lie 0.75 eV above that top, which can matter more to its rate.", "r²SCAN+rVV10": 1.83, "rev-vdW-DF2": 1.83, "ωB97M-V": 2.12}]}, {"quantity": "the fastest reaction's barrier from the bound molecule, in eV", "methods_and_checks": ["Plane-wave PAW DFT on slabs in the DFT code. Learned potentials proposed the structures, r²SCAN+rVV10 converged them, and any other method is a single point on those. Energies have no zero-point terms. The fastest of the searched reactions is taken for each member, by transition-state theory at 250 °C and 10 Pa, so its sort can change along the series. No rate can exceed the gas's collisions with a site. A star marks what is bound to the surface, and an amorphous face is one small patch, whose sites may not be typical. A product can fall back until its by-product leaves, or until a further step uses it up, which is assumed to take a second. An H atom that splits off an arriving molecule on a metal is assumed not to return. This method's transition states missed our check against measurements: r²SCAN+rVV10 put 18 of 19, mostly of small molecules on silicon and metals, lower against the gas than experiments do, and was off by 0.38 eV on average (76% of their mean size, or 3.7 decades in a rate at 250 °C), and rev-vdW-DF2 by 0.30 eV (59%). A second check judged r²SCAN+rVV10's mean errors by pass marks that we fixed beforehand. Its measurements are mostly of small molecules, and its desorptions mostly of weakly bound ones, near 200 K. The 55 free-energy barriers to desorption from metals were 22% off, mostly too high, which passes, but is no better than guessing one value for all (rev-vdW-DF2 was 30% off, mostly too low, and misses). Without Au and Ag r²SCAN+rVV10's error is 32%, which would miss. The 31 on bare oxides and graphite were 18% off, which passes (rev-vdW-DF2 was 29% off, and misses). The 20 prefactors of desorption were 1.5 decades off, mostly too high, which only just passes, but is no better than guessing one value for all. The 16 free-energy barriers to a first reaction on metals were 26% off, mostly too low, which misses (rev-vdW-DF2 was 26% off, mostly too low, and misses). The 14 free-energy barriers to a layer's decomposition on metals were 51% off, mostly too high, which misses, and is no better than guessing one value for all (rev-vdW-DF2 was 50% off, and misses). The worst was four times too high, in a perfect layer that left its fragments no free site, and 3 more layers gave no value. The 10 chances that a precursor reacts at a collision were 4.2 decades off, too high in 8, which misses, and is no better than guessing one value for all (rev-vdW-DF2 was 4.0 decades off, too high in 8, and misses). About half of those references are our estimates from the dose that saturates a face, whereas the calculation is for its best site. The 12 chances that H₂ or CH₄ reacts at a collision with a metal were 1.6 decades off, too high in 12, which passes (rev-vdW-DF2 was 1.0 decades off, too high in 10, and passes). The 43 full layers' densities were 27% off, which misses. On metals the outcome was right for 42 of 43 molecules that react on heating, and 18 of 27 that leave whole, which misses. Another 5 of its slowest cases hadn't ended. No rate was checked for a precursor of Mo, Ru or Hf, on a native oxide, or for any precursor on a layer. These are calculated steps on ideal slabs, and no forecast of whether or where a film grows, even where the methods agree. A rule that we built on such steps called 22 of 50 published cases of selective deposition rightly (44%), where always saying “no selectivity” gets 25."], "members": [{"member": "Hf(MeCp)₂Me(OMe) [methoxo(methyl)bis(methylcyclopentadienyl)hafnium]", "note": "N–H* + Hf(MeCp)₂Me(OMe) → N–Hf(MeCp)₂Me* + MeOH.", "r²SCAN+rVV10": 1.22, "rev-vdW-DF2": 1.2, "optB88-vdW": 1.2, "HSE06-D3(BJ)": 1.19, "ωB97M-V": 1.23}, {"member": "Hf(NEtMe)₄ [tetrakis(ethylmethylamido)hafnium]", "note": "N–H* + Hf(NEtMe)₄ → N–Hf(NEtMe)₃* + HNEtMe. The bound molecule comes within 2.3 Å of its periodic image, so its energy includes that contact.", "r²SCAN+rVV10": 0.68, "rev-vdW-DF2": 0.61, "optB88-vdW": 0.64, "HSE06-D3(BJ)": 0.73, "ωB97M-V": 0.85}, {"member": "Hf(NMe₂)₄ [tetrakis(dimethylamido)hafnium]", "note": "N–H* + Hf(NMe₂)₄ → N–Hf(NMe₂)₃* + HNMe₂. ", "r²SCAN+rVV10": 0.55, "rev-vdW-DF2": 0.55, "optB88-vdW": 0.6, "HSE06-D3(BJ)": 0.58, "ωB97M-V": 0.68}, {"member": "Hf(OtBu)₄ [tetrakis(tert-butoxo)hafnium]", "note": "N–H* + Hf(OtBu)₄ → N–Hf(OtBu)₃* + tBuOH. The bound molecule comes within 2.3 Å of its periodic image, so its energy includes that contact.", "r²SCAN+rVV10": 0.67, "rev-vdW-DF2": 0.75, "optB88-vdW": 0.72, "HSE06-D3(BJ)": 0.72, "ωB97M-V": 0.71}, {"member": "HfCl₄ [hafnium tetrachloride]", "note": "N–H* + HfCl₄ → N–HfCl₃* + HCl.", "r²SCAN+rVV10": 1.22, "rev-vdW-DF2": 1.12, "optB88-vdW": 1.15, "HSE06-D3(BJ)": 1.19, "ωB97M-V": 1.35}, {"member": "Mo(CO)₆ [hexacarbonylmolybdenum]", "note": "Mo(CO)₆ → Mo(CO)₅* + CO.", "r²SCAN+rVV10": 1.35, "rev-vdW-DF2": 1.38, "optB88-vdW": 1.35, "HSE06-D3(BJ)": 1.31, "ωB97M-V": 1.28}, {"member": "MoCl₅ [molybdenum pentachloride]", "note": "N–H* + MoCl₅ → N–MoCl₄* + HCl. Another reaction is quicker, but mostly turns back (MoCl₅ → MoCl₄* + Cl*, opening one of the face's Si–N bonds).", "r²SCAN+rVV10": 0.93, "rev-vdW-DF2": 0.88, "optB88-vdW": 0.91, "HSE06-D3(BJ)": 0.91}, {"member": "Ru(EtCp)₂ [bis(ethylcyclopentadienyl)ruthenium]", "note": "N–H* + Ru(EtCp)₂ → N–Ru(EtCp)* + EtCpH. In r²SCAN+rVV10 its products lie 0.73 eV above that top, which can matter more to its rate. The bound molecule comes within 2.4 Å of its periodic image, so its energy includes that contact.", "r²SCAN+rVV10": 2.55, "rev-vdW-DF2": 2.46, "optB88-vdW": 2.45, "HSE06-D3(BJ)": 2.71, "ωB97M-V": 2.9}, {"member": "Ru(PhEt)(Et-chd) [(1-ethyl-1,4-cyclohexadiene)(ethylbenzene)ruthenium]", "note": "Ru(PhEt)(Et-chd) → Ru(PhEt)* + Et-chd. Its top is the highest structure on the lowest way through all that DFT's search calculated, and may be no true saddle. A stretch of that way, between two like minima, has no located saddle, and a higher one may lie there. Another reaction is quicker, but mostly turns back (N–H* + Ru(PhEt)(Et-chd) → N–Ru(PhEt)(Et-chd·H)*). The bound molecule comes within 2.3 Å of its periodic image, so its energy includes that contact. ", "r²SCAN+rVV10": 2.05, "rev-vdW-DF2": 1.99, "optB88-vdW": 1.95, "HSE06-D3(BJ)": 2.04, "ωB97M-V": 2.09}, {"member": "Ru(dmbd)(CO)₃ [tricarbonyl(2,3-dimethylbutadiene)ruthenium]", "note": "Ru(dmbd)(CO)₃ → Ru(dmbd)(CO)₂* + CO. Its saddle is DFT's version of a proposed path's top, and wasn't joined to the reactants and the product, so a higher one may lie on the way. ", "r²SCAN+rVV10": 1.77, "rev-vdW-DF2": 1.77, "optB88-vdW": 1.71, "HSE06-D3(BJ)": 1.77, "ωB97M-V": 1.55}, {"member": "Ru(tmm)(CO)₃ [tricarbonyl(trimethylenemethane)ruthenium]", "note": "N–H* + Ru(tmm)(CO)₃ → N–Ru(CO)₃(tmm·H)*. Its saddle is very loose, or another motion's.", "r²SCAN+rVV10": 1.45, "rev-vdW-DF2": 1.41, "optB88-vdW": 1.39, "HSE06-D3(BJ)": 1.52, "ωB97M-V": 1.67}, {"member": "RuCp₂ [bis(cyclopentadienyl)ruthenium]", "note": "N–H* + RuCp₂ → N–Ru(C₅H₅)* + CpH. A stretch of its way has no located saddle, and a higher one may lie there. In r²SCAN+rVV10 its products lie 0.75 eV above that top, which can matter more to its rate.", "r²SCAN+rVV10": 2.5, "rev-vdW-DF2": 2.42, "optB88-vdW": 2.37, "HSE06-D3(BJ)": 2.67, "ωB97M-V": 2.87}]}, {"quantity": "the fastest reaction's effective free-energy barrier G at 250 °C and 10 Pa, in eV, such that its rate for a site is (kT/h) exp(−G/kT)", "methods_and_checks": ["Plane-wave PAW DFT on slabs in the DFT code. Learned potentials proposed the structures, r²SCAN+rVV10 converged them, and any other method is a single point on those. Energies have no zero-point terms. The fastest of the searched reactions is taken for each member, by transition-state theory at 250 °C and 10 Pa, so its sort can change along the series. No rate can exceed the gas's collisions with a site. A star marks what is bound to the surface, and an amorphous face is one small patch, whose sites may not be typical. A product can fall back until its by-product leaves, or until a further step uses it up, which is assumed to take a second. An H atom that splits off an arriving molecule on a metal is assumed not to return. This method's transition states missed our check against measurements: r²SCAN+rVV10 put 18 of 19, mostly of small molecules on silicon and metals, lower against the gas than experiments do, and was off by 0.38 eV on average (76% of their mean size, or 3.7 decades in a rate at 250 °C), and rev-vdW-DF2 by 0.30 eV (59%). A second check judged r²SCAN+rVV10's mean errors by pass marks that we fixed beforehand. Its measurements are mostly of small molecules, and its desorptions mostly of weakly bound ones, near 200 K. The 55 free-energy barriers to desorption from metals were 22% off, mostly too high, which passes, but is no better than guessing one value for all (rev-vdW-DF2 was 30% off, mostly too low, and misses). Without Au and Ag r²SCAN+rVV10's error is 32%, which would miss. The 31 on bare oxides and graphite were 18% off, which passes (rev-vdW-DF2 was 29% off, and misses). The 20 prefactors of desorption were 1.5 decades off, mostly too high, which only just passes, but is no better than guessing one value for all. The 16 free-energy barriers to a first reaction on metals were 26% off, mostly too low, which misses (rev-vdW-DF2 was 26% off, mostly too low, and misses). The 14 free-energy barriers to a layer's decomposition on metals were 51% off, mostly too high, which misses, and is no better than guessing one value for all (rev-vdW-DF2 was 50% off, and misses). The worst was four times too high, in a perfect layer that left its fragments no free site, and 3 more layers gave no value. The 10 chances that a precursor reacts at a collision were 4.2 decades off, too high in 8, which misses, and is no better than guessing one value for all (rev-vdW-DF2 was 4.0 decades off, too high in 8, and misses). About half of those references are our estimates from the dose that saturates a face, whereas the calculation is for its best site. The 12 chances that H₂ or CH₄ reacts at a collision with a metal were 1.6 decades off, too high in 12, which passes (rev-vdW-DF2 was 1.0 decades off, too high in 10, and passes). The 43 full layers' densities were 27% off, which misses. On metals the outcome was right for 42 of 43 molecules that react on heating, and 18 of 27 that leave whole, which misses. Another 5 of its slowest cases hadn't ended. No rate was checked for a precursor of Mo, Ru or Hf, on a native oxide, or for any precursor on a layer. These are calculated steps on ideal slabs, and no forecast of whether or where a film grows, even where the methods agree. A rule that we built on such steps called 22 of 50 published cases of selective deposition rightly (44%), where always saying “no selectivity” gets 25."], "members": [{"member": "Hf(MeCp)₂Me(OMe) [methoxo(methyl)bis(methylcyclopentadienyl)hafnium]", "note": "N–H* + Hf(MeCp)₂Me(OMe) → N–Hf(MeCp)₂Me* + MeOH. In r²SCAN+rVV10 that rate is 10^-5.7 s⁻¹.", "r²SCAN+rVV10": 1.95, "rev-vdW-DF2": 2.05, "optB88-vdW": 1.74, "HSE06-D3(BJ)": 1.77, "ωB97M-V": 1.84}, {"member": "Hf(NEtMe)₄ [tetrakis(ethylmethylamido)hafnium]", "note": "N–H* + Hf(NEtMe)₄ → N–Hf(NEtMe)₃* + HNEtMe. In r²SCAN+rVV10 that rate is 10^1.8 s⁻¹. The bound molecule comes within 2.3 Å of its periodic image, so its energy includes that contact.", "r²SCAN+rVV10": 1.16, "rev-vdW-DF2": 1.3, "optB88-vdW": 0.95, "HSE06-D3(BJ)": 1.06, "ωB97M-V": 1.13}, {"member": "Hf(NMe₂)₄ [tetrakis(dimethylamido)hafnium]", "note": "N–H* + Hf(NMe₂)₄ → N–Hf(NMe₂)₃* + HNMe₂. In r²SCAN+rVV10 that rate is 10^1.7 s⁻¹.", "r²SCAN+rVV10": 1.18, "rev-vdW-DF2": 1.39, "optB88-vdW": 1.13, "HSE06-D3(BJ)": 1.1, "ωB97M-V": 1.16}, {"member": "Hf(OtBu)₄ [tetrakis(tert-butoxo)hafnium]", "note": "N–H* + Hf(OtBu)₄ → N–Hf(OtBu)₃* + tBuOH. In r²SCAN+rVV10 that rate is 10^0.1 s⁻¹. The bound molecule comes within 2.3 Å of its periodic image, so its energy includes that contact.", "r²SCAN+rVV10": 1.34, "optB88-vdW": 1.04, "HSE06-D3(BJ)": 1.27, "ωB97M-V": 1.22}, {"member": "HfCl₄ [hafnium tetrachloride]", "note": "N–H* + HfCl₄ → N–HfCl₃* + HCl. In r²SCAN+rVV10 that rate is 10^-1.8 s⁻¹.", "r²SCAN+rVV10": 1.54, "rev-vdW-DF2": 1.61, "optB88-vdW": 1.46, "HSE06-D3(BJ)": 1.32, "ωB97M-V": 1.57}, {"member": "Mo(CO)₆ [hexacarbonylmolybdenum]", "note": "Mo(CO)₆ → Mo(CO)₅* + CO. In r²SCAN+rVV10 that rate is 10^-7.7 s⁻¹.", "r²SCAN+rVV10": 2.15, "rev-vdW-DF2": 2.29, "optB88-vdW": 2.03, "HSE06-D3(BJ)": 2.02, "ωB97M-V": 2.03}, {"member": "MoCl₅ [molybdenum pentachloride]", "note": "N–H* + MoCl₅ → N–MoCl₄* + HCl. Another reaction is quicker, but mostly turns back (MoCl₅ → MoCl₄* + Cl*, opening one of the face's Si–N bonds). In r²SCAN+rVV10 that rate is 10^0.5 s⁻¹.", "r²SCAN+rVV10": 1.3, "rev-vdW-DF2": 1.42, "optB88-vdW": 1.25, "HSE06-D3(BJ)": 1.12}, {"member": "MoF₆ [molybdenum hexafluoride]", "note": "MoF₆ → MoF₅* + F*, opening one of the face's Si–N bonds. A path with no barrier was found. Its path starts from a shallow minimum 0.35 eV above the bound molecule in r²SCAN+rVV10, so a molecule that has settled needs at least that much. No value is given, since a reaction is crossed far faster than any lasts, so that the rate would rest on what happens next."}, {"member": "Ru(EtCp)₂ [bis(ethylcyclopentadienyl)ruthenium]", "note": "N–H* + Ru(EtCp)₂ → N–Ru(EtCp)* + EtCpH. In r²SCAN+rVV10 its products lie 0.73 eV above that top, which can matter more to its rate. In r²SCAN+rVV10 that rate is 10^-17.8 s⁻¹. The bound molecule comes within 2.4 Å of its periodic image, so its energy includes that contact.", "r²SCAN+rVV10": 3.2, "rev-vdW-DF2": 3.13, "optB88-vdW": 2.89, "HSE06-D3(BJ)": 3.15, "ωB97M-V": 3.31}, {"member": "Ru(PhEt)(Et-chd) [(1-ethyl-1,4-cyclohexadiene)(ethylbenzene)ruthenium]", "note": "Ru(PhEt)(Et-chd) → Ru(PhEt)* + Et-chd. Its top is the highest structure on the lowest way through all that DFT's search calculated, and may be no true saddle. A stretch of that way, between two like minima, has no located saddle, and a higher one may lie there. Another reaction is quicker, but mostly turns back (N–H* + Ru(PhEt)(Et-chd) → N–Ru(PhEt)(Et-chd·H)*). In r²SCAN+rVV10 that rate is 10^-12.1 s⁻¹. The bound molecule comes within 2.3 Å of its periodic image, so its energy includes that contact. ", "r²SCAN+rVV10": 2.61, "rev-vdW-DF2": 2.67, "optB88-vdW": 2.25, "HSE06-D3(BJ)": 2.45, "ωB97M-V": 2.5}, {"member": "Ru(dmbd)(CO)₃ [tricarbonyl(2,3-dimethylbutadiene)ruthenium]", "note": "Ru(dmbd)(CO)₃ → Ru(dmbd)(CO)₂* + CO. Its saddle is DFT's version of a proposed path's top, and wasn't joined to the reactants and the product, so a higher one may lie on the way. In r²SCAN+rVV10 that rate is 10^-10.7 s⁻¹.", "r²SCAN+rVV10": 2.46, "rev-vdW-DF2": 2.57, "optB88-vdW": 2.24, "HSE06-D3(BJ)": 2.35, "ωB97M-V": 2.16}, {"member": "Ru(tmm)(CO)₃ [tricarbonyl(trimethylenemethane)ruthenium]", "note": "N–H* + Ru(tmm)(CO)₃ → N–Ru(CO)₃(tmm·H)*. Its saddle is very loose, or another motion's. In r²SCAN+rVV10 that rate is 10^-9.0 s⁻¹.", "r²SCAN+rVV10": 2.29, "rev-vdW-DF2": 2.39, "optB88-vdW": 2.14, "HSE06-D3(BJ)": 2.25, "ωB97M-V": 2.43}, {"member": "RuCp₂ [bis(cyclopentadienyl)ruthenium]", "note": "N–H* + RuCp₂ → N–Ru(C₅H₅)* + CpH. A stretch of its way has no located saddle, and a higher one may lie there. In r²SCAN+rVV10 its products lie 0.75 eV above that top, which can matter more to its rate. In r²SCAN+rVV10 that rate is 10^-19.0 s⁻¹.", "r²SCAN+rVV10": 3.33, "rev-vdW-DF2": 3.22, "optB88-vdW": 3.01, "HSE06-D3(BJ)": 3.28, "ωB97M-V": 3.41}]}]}